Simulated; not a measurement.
{"formula": "Cs2NaBi", "space_group": "Cmcm", "property": "Bader charges", "method": {"name": "r²SCAN+rVV10, with Bader's analysis of the density", "program": "our DFT code", "known_error": "In our tests on over 100 crystals, our DFT code's and VASP's mean charges of an element differed by 0.01 e in the median, and by about 0.3 e at most, in perchlorates, where our DFT code's match a calculation with all the electrons."}, "notes": ["A Bader charge is not an oxidation state: in a salt it's usually smaller, and in an alloy it also counts how the atoms share the space.", "Our own script averages the atoms' charges, and gives any maximum of the density on a bond between two like atoms of a non-metal or metalloid to those atoms.", "The values leave out spin–orbit coupling.", "The remaining notes are on the crystal's structure and ground state.", "The ground state's two gaps alone don't show whether spin–orbit coupling has inverted the bands.", "Without spin–orbit coupling, the gap in r²SCAN+rVV10 of a compound of Pb, Bi or Po can be far wider than the real one, as it is in PbTe and Bi₂Te₃.", "With spin–orbit coupling a gap in r²SCAN+rVV10 is usually too narrow, unless the bands are inverted, so it needn't be nearer the real one than the gap without."], "caution": "The crystal's structure or ground state is in some doubt; see the notes after the results.", "values": {"mean_charges_e": {"Cs": 0.65, "Na": 0.68, "Bi": -1.97}, "mean_basin_volumes_Å3": {"Cs": 47.4, "Na": 17.6, "Bi": 83.8}}, "structure": {"cell": {"a": 11.753, "b": 9.691, "c": 6.888}, "sites": [["Cs", "8g", 0.1682, 0.3694, 0.25], ["Na", "4a", 0, 0, 0], ["Bi", "4c", 0, 0.7377, 0.25]], "relaxed_in": "r²SCAN+rVV10", "starting_structure": "a calculated one from the Alexandria database"}, "ground_state": {"method": "r²SCAN+rVV10", "program": "our DFT code", "energy_above_hull_meV_per_atom": 14, "magnetic_order": "none"}, "notes_on_the_results": {"notes": ["The remaining notes are on the crystal's structure and ground state.", "The crystal lies 14 meV per atom above another structure of this formula, one from OQMD in space group P6_3/mmc."]}, "run_times": {"this_property": ["Our DFT code, r²SCAN+rVV10 single point with Bader charges (8 atoms, 96 k-points): 32 s on 4 vCPUs (Intel Xeon)."]}}